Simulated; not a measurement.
{"material": "BaSnO₃/BaTiO₃ on PbSnO₃(001)", "family": "junctions of perovskite oxides", "design": {"substrate": "PbSnO3", "face": "001", "first": "BaSnO3", "second": "BaTiO3"}, "junction": "BaSnO₃/BaTiO₃ on PbSnO₃(001)", "structure": "perovskite", "substrate": "PbSnO₃", "face": "(001)", "method": {"program": "dft", "version": "0.2.0 for most permittivities and relaxations of superlattices", "settings": "PAW at 520 eV. Each layer is relaxed in r²SCAN as a strained bulk crystal. Its band edges are those of a dielectric-dependent hybrid, which is PBE0 with its share of exact exchange set once to the inverse of the layer's electronic permittivity in r²SCAN. r²SCAN adds the shifts from a finer k-mesh and from spin–orbit coupling. The potentials at the atoms of an r²SCAN superlattice line up the two layers, whose middles are held while the interfaces relax, and the barriers are the mean of its two interfaces'."}, "check_against_measurements": {"summary": "The barrier for holes was compared with five measured junctions (Schafranek et al., 2011; Treske et al., 2015; Baniecki et al., 2017; Kim et al., 2019; Hoffmann et al., 2026), which are too few for a verdict. Two of the five are photoemission values that their authors think 0.3 and 0.4 eV too small, and two more junctions were left out since laboratories disagree. Its mean error was 0.58 eV in a value, more than the measured values' mean size of 0.34 eV, and 0.43 eV in a change between two junctions, which beats predicting no change (0.73 eV) only through one of the five. Two barriers calculated as 1.1 eV were measured as 0.16 and 0.30 eV, and one calculated as −0.54 eV as 0.15 eV. HSE06, which hadn't been chosen beforehand, did better on the same five, with 0.37 eV in a value and 0.16 eV in a change. The barrier for electrons did worse than predicting no change, with a mean error of 1.2 eV on six junctions, whose values were derived from valence offsets and gaps, or from tunnelling fits that their authors call underestimates (Kim et al., 2017 and 2019; Cho et al., 2021). Alloys and the gaps are unchecked.", "properties": {"barrier for holes": {"bar": "missed, with too few cases, an error in a change of 0.43 eV, against a bar of 0.35 and 0.73 for predicting no change, and an error in a value of 0.58 eV, against a bar of 0.17", "least_change_taken_as_resolved": "0.75 eV"}}, "failed": {"barrier for electrons": "an error in a change of 0.83 eV, against a bar of 0.13 and 0.27 for predicting no change"}}, "warnings": "An alloy is one small ordered cell, the interfaces are undoped, and the atoms don't vibrate. Whether a layer could be grown, or would relax its strain, separate or take another structure, is untested. Each bulk layer keeps a centre of inversion, so a ferroelectric is calculated unpolarised. The superlattice's free planes can polarise. In five junctions with a titanate, barring their moves in the plane changed the r²SCAN line-up by up to 0.05 eV. Relaxed in the DFT code's r²SCAN, eleven alloys' lattice constants lay from 0.1% below to 0.8% above the interpolated ones, so an alloy's strains can be out by that much. Two B cations in equal amounts are in rock-salt order, whose gap may be far from a random alloy's. The layers share an AO plane at one interface and a BO₂ plane at the other, and the barriers are the mean of the two. Those planes leave no charge even where the cations' valences differ, so any electron gas is left out.", "definitions": "The barrier for electrons is the second layer's conduction edge less the first's, and that for holes is the first's valence edge less the second's. Of the four methods, the last is the result, and the only one that the check against measurements speaks of. The substrate only sets the lattice in the plane. Strain is positive under tension, against a lattice that in an alloy is interpolated linearly between calculated ones.", "barriers_from_the_first_layer_into_the_second_eV": {"r²SCAN": {"electrons": 0.614, "holes": -0.375}, "HSE06": {"electrons": 0.83, "holes": -0.503}, "dielectric-dependent hybrid": {"electrons": 0.639, "holes": -0.898}, "that hybrid with spin–orbit coupling": {"electrons": 0.63, "holes": -0.9}}, "calculated_alignment": "staggered (type II)", "layers": [{"material": "BaSnO₃", "is_an_ordered_model_of_an_alloy": false, "strains_along_the_cell_vectors_in_the_plane_percent": [-1.42, -1.42], "principal_strains_in_the_plane_percent": [-1.42, -1.42], "strain_along_the_growth_percent": 0.96, "mean_bonds_A": {"Sn–O": 2.052}, "mean_B_O_B_angles_degrees": {"in the plane": 179.7, "across the plane": 179.7}, "electronic_permittivity_r2scan": 4.28, "share_of_exact_exchange": 0.234, "orbitals_of_the_edges_r2scan": {"valence": {"O 2p": 1.0}, "conduction": {"O 2s": 0.269, "Sn 5s": 0.681, "Ba 5s": 0.007, "Ba 6s": 0.044}}, "gap_eV": {"r²SCAN": 1.805, "HSE06": 2.77, "dielectric-dependent hybrid": 3.328, "that hybrid with spin–orbit coupling": 3.334}, "structure_before_relaxing_A": {"symbols": ["O", "O", "O", "O", "O", "O", "O", "O", "O", "O", "O", "O", "Sn", "Sn", "Sn", "Sn", "Ba", "Ba", "Ba", "Ba"], "cell": [[5.759, 0.0, 0.0], [0.0, 5.759, 0.0], [0.0, 0.0, 8.33324]], "positions": [[1.295775, 1.583725, -0.208327], [4.175275, 1.295775, 0.208327], [1.583725, 4.463225, -0.208327], [4.463225, 4.175275, 0.208327], [0.287956, 0.0, 2.08331], [2.591544, 2.8795, 2.08331], [1.295775, 1.583725, 4.374947], [4.175275, 1.295775, 3.958293], [1.583725, 4.463225, 4.374947], [4.463225, 4.175275, 3.958293], [-0.287956, 0.0, 6.24993], [3.167456, 2.8795, 6.24993], [0.0, 0.0, 0.0], [2.8795, 2.8795, 0.0], [0.0, 0.0, 4.16662], [2.8795, 2.8795, 4.16662], [2.8795, 0.0, 2.08331], [0.0, 2.8795, 2.08331], [2.8795, 0.0, 6.24993], [0.0, 2.8795, 6.24993]]}, "structure_after_relaxing_A": {"symbols": ["O", "O", "O", "O", "O", "O", "O", "O", "O", "O", "O", "O", "Sn", "Sn", "Sn", "Sn", "Ba", "Ba", "Ba", "Ba"], "cell": [[5.759, 0.0, 0.0], [0.0, 5.759, 0.0], [0.0, 0.0, 8.340938]], "positions": [[1.437095, 1.442416, 8.337277], [4.316595, 1.437084, 0.003661], [1.442405, 4.321916, 8.337277], [4.321905, 4.316584, 0.003661], [0.004564, 3.1e-05, 2.085234], [2.874936, 2.879531, 2.085234], [1.437095, 1.442416, 4.17413], [4.316595, 1.437084, 4.166808], [1.442405, 4.321916, 4.17413], [4.321905, 4.316584, 4.166808], [5.754436, -3.1e-05, 6.255703], [2.884064, 2.879469, 6.255703], [0.0, 0.0, 0.0], [2.8795, 2.8795, 0.0], [0.0, 0.0, 4.170469], [2.8795, 2.8795, 4.170469], [2.87977, 0.000171, 2.085234], [-0.00027, 2.879671, 2.085234], [2.87923, -0.000171, 6.255703], [0.00027, 2.879329, 6.255703]]}}, {"material": "BaTiO₃", "is_an_ordered_model_of_an_alloy": false, "strains_along_the_cell_vectors_in_the_plane_percent": [1.95, 1.95], "principal_strains_in_the_plane_percent": [1.95, 1.95], "strain_along_the_growth_percent": -1.32, "mean_bonds_A": {"Ti–O": 2.014}, "mean_B_O_B_angles_degrees": {"in the plane": 180.0, "across the plane": 180.0}, "electronic_permittivity_r2scan": 6.08, "share_of_exact_exchange": 0.164, "orbitals_of_the_edges_r2scan": {"valence": {"O 2p": 0.998}, "conduction": {"Ti 3d": 1.0}}, "gap_eV": {"r²SCAN": 2.044, "HSE06": 3.096, "dielectric-dependent hybrid": 3.07, "that hybrid with spin–orbit coupling": 3.064}, "structure_before_relaxing_A": {"symbols": ["O", "O", "O", "O", "O", "O", "O", "O", "O", "O", "O", "O", "Ti", "Ti", "Ti", "Ti", "Ba", "Ba", "Ba", "Ba"], "cell": [[5.759, 0.0, 0.0], [0.0, 5.759, 0.0], [0.0, 0.0, 7.896102]], "positions": [[1.295775, 1.583725, -0.197425], [4.175275, 1.295775, 0.197425], [1.583725, 4.463225, -0.197425], [4.463225, 4.175275, 0.197425], [0.287918, 0.0, 1.974026], [2.591582, 2.8795, 1.974026], [1.295775, 1.583725, 4.145476], [4.175275, 1.295775, 3.750626], [1.583725, 4.463225, 4.145476], [4.463225, 4.175275, 3.750626], [-0.287918, 0.0, 5.922077], [3.167418, 2.8795, 5.922077], [0.0, 0.0, 0.0], [2.8795, 2.8795, 0.0], [0.0, 0.0, 3.948051], [2.8795, 2.8795, 3.948051], [2.8795, 0.0, 1.974026], [0.0, 2.8795, 1.974026], [2.8795, 0.0, 5.922077], [0.0, 2.8795, 5.922077]]}, "structure_after_relaxing_A": {"symbols": ["O", "O", "O", "O", "O", "O", "O", "O", "O", "O", "O", "O", "Ti", "Ti", "Ti", "Ti", "Ba", "Ba", "Ba", "Ba"], "cell": [[5.759, 0.0, 0.0], [0.0, 5.759, 0.0], [0.0, 0.0, 7.88232]], "positions": [[1.439826, 1.439786, 7.882144], [4.319326, 1.439714, 0.000175], [1.439674, 4.319286, 7.882144], [4.319174, 4.319214, 0.000175], [0.000261, -2.7e-05, 1.97058], [2.879239, 2.879473, 1.97058], [1.439826, 1.439786, 3.941335], [4.319326, 1.439714, 3.940984], [1.439674, 4.319286, 3.941335], [4.319174, 4.319214, 3.940984], [5.758739, 2.7e-05, 5.91174], [2.879761, 2.879527, 5.91174], [-0.0, 0.0, 0.0], [2.8795, 2.8795, 0.0], [-0.0, 0.0, 3.94116], [2.8795, 2.8795, 3.94116], [2.879499, -5e-06, 1.97058], [1e-06, 2.879495, 1.97058], [2.879501, 5e-06, 5.91174], [-1e-06, 2.879505, 5.91174]]}}], "superlattice": {"thicknesses_A": {"BaSnO₃": 22.9, "BaTiO₃": 25.6}, "atoms_held": [1, 3, 6, 8, 11, 14, 17, 20, 23, 26, 29, 31, 34, 36, 39, 42, 45, 48, 51, 53, 56, 59, 63, 66, 70, 73, 76, 79, 82, 85, 89, 92, 95, 98, 102, 105, 108, 111, 115, 118], "structure_before_relaxing_A": {"symbols": ["O", "O", "O", "O", "O", "O", "O", "O", "O", "O", "O", "O", "O", "O", "O", "O", "O", "O", "O", "O", "O", "O", "O", "O", "O", "O", "O", "O", "O", "O", "O", "O", "O", "Sn", "Sn", "Sn", "Sn", "Sn", "Sn", "Sn", "Sn", "Sn", "Sn", "Sn", "Ba", "Ba", "Ba", "Ba", "Ba", "Ba", "Ba", "Ba", "Ba", "Ba", "Ba", "O", "O", "O", "O", "O", "O", "O", "O", "O", "O", "O", "O", "O", "O", "O", "O", "O", "O", "O", "O", "O", "O", "O", "O", "O", "O", "O", "O", "O", "O", "O", "O", "O", "O", "O", "O", "O", "O", "O", "Ti", "Ti", "Ti", "Ti", "Ti", "Ti", "Ti", "Ti", "Ti", "Ti", "Ti", "Ti", "Ti", "Ba", "Ba", "Ba", "Ba", "Ba", "Ba", "Ba", "Ba", "Ba", "Ba", "Ba", "Ba", "Ba"], "cell": [[5.759, 0.0, 0.0], [0.0, 5.759, 0.0], [0.0, 0.0, 48.55512]], "positions": [[1.437095, 1.442416, 48.551459], [1.437095, 1.442416, 8.337277], [1.437095, 1.442416, 16.678215], [4.316595, 1.437084, 8.344599], [4.316595, 1.437084, 16.685537], [1.442405, 4.321916, 48.551459], [1.442405, 4.321916, 8.337277], [1.442405, 4.321916, 16.678215], [4.321905, 4.316584, 8.344599], [4.321905, 4.316584, 16.685537], [0.004564, 3.1e-05, 2.085234], [0.004564, 3.1e-05, 10.426172], [0.004564, 3.1e-05, 18.76711], [2.874936, 2.879531, 2.085234], [2.874936, 2.879531, 10.426172], [2.874936, 2.879531, 18.76711], [1.437095, 1.442416, 4.17413], [1.437095, 1.442416, 12.515068], [1.437095, 1.442416, 20.856006], [4.316595, 1.437084, 4.166808], [4.316595, 1.437084, 12.507746], [4.316595, 1.437084, 20.848684], [1.442405, 4.321916, 4.17413], [1.442405, 4.321916, 12.515068], [1.442405, 4.321916, 20.856006], [4.321905, 4.316584, 4.166808], [4.321905, 4.316584, 12.507746], [4.321905, 4.316584, 20.848684], [5.754436, 5.758969, 6.255703], [5.754436, 5.758969, 14.596641], [2.884064, 2.879469, 6.255703], [2.884064, 2.879469, 14.596641], [2.884064, 2.879469, 22.937579], [0.0, 0.0, 0.0], [0.0, 0.0, 8.340938], [0.0, 0.0, 16.681876], [2.8795, 2.8795, 8.340938], [2.8795, 2.8795, 16.681876], [0.0, 0.0, 4.170469], [0.0, 0.0, 12.511407], [0.0, 0.0, 20.852345], [2.8795, 2.8795, 4.170469], [2.8795, 2.8795, 12.511407], [2.8795, 2.8795, 20.852345], [2.87977, 0.000171, 2.085234], [2.87977, 0.000171, 10.426172], [2.87977, 0.000171, 18.76711], [5.75873, 2.879671, 2.085234], [5.75873, 2.879671, 10.426172], [5.75873, 2.879671, 18.76711], [2.87923, 5.758829, 6.255703], [2.87923, 5.758829, 14.596641], [0.00027, 2.879329, 6.255703], [0.00027, 2.879329, 14.596641], [0.00027, 2.879329, 22.937579], [1.439826, 1.439786, 24.907984], [1.439826, 1.439786, 32.790304], [1.439826, 1.439786, 40.672624], [4.319326, 1.439714, 24.908335], [4.319326, 1.439714, 32.790655], [4.319326, 1.439714, 40.672975], [4.319326, 1.439714, 0.000175], [1.439674, 4.319286, 24.907984], [1.439674, 4.319286, 32.790304], [1.439674, 4.319286, 40.672624], [4.319174, 4.319214, 24.908335], [4.319174, 4.319214, 32.790655], [4.319174, 4.319214, 40.672975], [4.319174, 4.319214, 0.000175], [0.000261, 5.758973, 26.87874], [0.000261, 5.758973, 34.76106], [0.000261, 5.758973, 42.64338], [2.879239, 2.879473, 26.87874], [2.879239, 2.879473, 34.76106], [2.879239, 2.879473, 42.64338], [1.439826, 1.439786, 28.849495], [1.439826, 1.439786, 36.731815], [1.439826, 1.439786, 44.614135], [4.319326, 1.439714, 28.849144], [4.319326, 1.439714, 36.731464], [4.319326, 1.439714, 44.613784], [1.439674, 4.319286, 28.849495], [1.439674, 4.319286, 36.731815], [1.439674, 4.319286, 44.614135], [4.319174, 4.319214, 28.849144], [4.319174, 4.319214, 36.731464], [4.319174, 4.319214, 44.613784], [5.758739, 2.7e-05, 22.93758], [5.758739, 2.7e-05, 30.8199], [5.758739, 2.7e-05, 38.70222], [5.758739, 2.7e-05, 46.58454], [2.879761, 2.879527, 30.8199], [2.879761, 2.879527, 38.70222], [2.879761, 2.879527, 46.58454], [0.0, 0.0, 24.90816], [0.0, 0.0, 32.79048], [0.0, 0.0, 40.6728], [2.8795, 2.8795, 24.90816], [2.8795, 2.8795, 32.79048], [2.8795, 2.8795, 40.6728], [2.8795, 2.8795, 0.0], [0.0, 0.0, 28.84932], [0.0, 0.0, 36.73164], [0.0, 0.0, 44.61396], [2.8795, 2.8795, 28.84932], [2.8795, 2.8795, 36.73164], [2.8795, 2.8795, 44.61396], [2.879499, 5.758995, 26.87874], [2.879499, 5.758995, 34.76106], [2.879499, 5.758995, 42.64338], [1e-06, 2.879495, 26.87874], [1e-06, 2.879495, 34.76106], [1e-06, 2.879495, 42.64338], [2.879501, 5e-06, 22.93758], [2.879501, 5e-06, 30.8199], [2.879501, 5e-06, 38.70222], [2.879501, 5e-06, 46.58454], [5.758999, 2.879505, 30.8199], [5.758999, 2.879505, 38.70222], [5.758999, 2.879505, 46.58454]]}, "structure_after_relaxing_A": {"symbols": ["O", "O", "O", "O", "O", "O", "O", "O", "O", "O", "O", "O", "O", "O", "O", "O", "O", "O", "O", "O", "O", "O", "O", "O", "O", "O", "O", "O", "O", "O", "O", "O", "O", "Sn", "Sn", "Sn", "Sn", "Sn", "Sn", "Sn", "Sn", "Sn", "Sn", "Sn", "Ba", "Ba", "Ba", "Ba", "Ba", "Ba", "Ba", "Ba", "Ba", "Ba", "Ba", "O", "O", "O", "O", "O", "O", "O", "O", "O", "O", "O", "O", "O", "O", "O", "O", "O", "O", "O", "O", "O", "O", "O", "O", "O", "O", "O", "O", "O", "O", "O", "O", "O", "O", "O", "O", "O", "O", "O", "Ti", "Ti", "Ti", "Ti", "Ti", "Ti", "Ti", "Ti", "Ti", "Ti", "Ti", "Ti", "Ti", "Ba", "Ba", "Ba", "Ba", "Ba", "Ba", "Ba", "Ba", "Ba", "Ba", "Ba", "Ba", "Ba"], "cell": [[5.759, 0.0, 0.0], [0.0, 5.759, 0.0], [0.0, 0.0, 48.55512]], "positions": [[1.472818, 1.479898, 48.632135], [1.437095, 1.442416, 8.337277], [1.443384, 1.435864, 16.676215], [4.316595, 1.437084, 8.344599], [4.322828, 1.443354, 16.680665], [1.47501, 4.281827, 48.634534], [1.442405, 4.321916, 8.337277], [1.435912, 4.315444, 16.67594], [4.321905, 4.316584, 8.344599], [4.315433, 4.322807, 16.680338], [0.001212, 0.001122, 2.119409], [0.004564, 3.1e-05, 10.426172], [0.002057, -0.000558, 18.7607], [2.878639, 2.878325, 2.069024], [2.874936, 2.879531, 10.426172], [2.877757, 2.879708, 18.760761], [1.440138, 1.439465, 4.180678], [1.437095, 1.442416, 12.515068], [1.44088, 1.438738, 20.842869], [4.319214, 1.440489, 4.177911], [4.316595, 1.437084, 12.507746], [4.320289, 1.440317, 20.840546], [1.438808, 4.317924, 4.179597], [1.442405, 4.321916, 12.515068], [1.443489, 4.32255, 20.843146], [4.317546, 4.319882, 4.176978], [4.321905, 4.316584, 12.507746], [4.323029, 4.315643, 20.84078], [5.756014, 5.758621, 6.26329], [5.754436, 5.758969, 14.596641], [2.88221, 2.879632, 6.25836], [2.884064, 2.879469, 14.596641], [2.853079, 2.879844, 22.936516], [-0.003311, -0.000617, 0.070693], [0.0, 0.0, 8.340938], [-0.00046, -0.000144, 16.678596], [2.8795, 2.8795, 8.340938], [2.879471, 2.879435, 16.678613], [-0.000243, -0.000197, 4.19209], [0.0, 0.0, 12.511407], [0.001284, -0.000165, 20.843112], [2.879398, 2.879128, 4.171126], [2.8795, 2.8795, 12.511407], [2.880678, 2.87941, 20.843319], [2.879497, -0.000671, 2.100757], [2.87977, 0.000171, 10.426172], [2.8789, -0.000115, 18.759804], [5.757198, 2.879444, 2.10073], [5.75873, 2.879671, 10.426172], [5.75824, 2.879436, 18.759719], [2.879219, 5.758846, 6.261497], [2.87923, 5.758829, 14.596641], [0.00018, 2.879378, 6.261496], [0.00027, 2.879329, 14.596641], [0.030853, 2.879253, 22.913371], [1.373401, 1.398354, 24.89476], [1.439826, 1.439786, 32.790304], [1.365592, 1.39791, 40.683084], [4.252719, 1.480813, 24.897363], [4.319326, 1.439714, 32.790655], [4.249322, 1.478497, 40.683219], [4.280045, 1.472871, 0.075512], [1.372383, 4.358456, 24.896019], [1.439674, 4.319286, 32.790304], [1.365052, 4.360201, 40.683602], [4.251748, 4.279786, 24.898566], [4.319174, 4.319214, 32.790655], [4.248543, 4.282707, 40.684788], [4.281734, 4.284872, 0.077776], [0.004951, 5.760054, 26.872509], [0.000261, 5.758973, 34.76106], [-0.002176, 5.760752, 42.661921], [2.880235, 2.878288, 26.872744], [2.879239, 2.879473, 34.76106], [2.876466, 2.87839, 42.653088], [1.509854, 1.482879, 28.850897], [1.439826, 1.439786, 36.731815], [1.506928, 1.484199, 44.635759], [4.389567, 1.396672, 28.848713], [4.319326, 1.439714, 36.731464], [4.381823, 1.399926, 44.632311], [1.510804, 4.27835, 28.849612], [1.439674, 4.319286, 36.731815], [1.50781, 4.277651, 44.632694], [4.390441, 4.360177, 28.847343], [4.319174, 4.319214, 36.731464], [4.382481, 4.357649, 44.63096], [5.729299, -0.000663, 22.936418], [5.783657, -0.000623, 30.828431], [5.758739, 2.7e-05, 38.70222], [5.792428, -0.001256, 46.573161], [2.906446, 2.880141, 30.828341], [2.879761, 2.879527, 38.70222], [2.899704, 2.881646, 46.621697], [0.149335, -0.000428, 24.895573], [0.0, 0.0, 32.79048], [0.143657, 8.7e-05, 40.676648], [3.028705, 2.879684, 24.896401], [2.8795, 2.8795, 32.79048], [3.027028, 2.879853, 40.693749], [2.872723, 2.87838, 0.082524], [-0.150804, -0.000558, 28.845464], [0.0, 0.0, 36.73164], [-0.154339, -0.000863, 44.615459], [2.728449, 2.879949, 28.8463], [2.8795, 2.8795, 36.73164], [2.729531, 2.879634, 44.652245], [2.878582, 5.759631, 26.8752], [2.879499, 5.758995, 34.76106], [2.873887, 5.760512, 42.656405], [-1.7e-05, 2.878579, 26.873421], [1e-06, 2.879495, 34.76106], [0.000558, 2.879688, 42.658222], [2.910418, 0.000101, 22.914249], [2.850717, 0.000286, 30.839775], [2.879501, 5e-06, 38.70222], [2.850498, -0.002179, 46.615382], [5.729839, 2.87922, 30.838838], [5.758999, 2.879505, 38.70222], [5.723012, 2.877658, 46.615436]]}}, "run_times": ["r²SCAN relaxation of a strained layer in the DFT code, 4 runs (20 atoms): 29 to 70 s each on 16 vCPUs (AMD EPYC, Intel Xeon).", "r²SCAN bands and permittivity of a strained layer in the DFT code, 2 runs (20 atoms): 60 to 112 s each on 16 vCPUs (AMD EPYC).", "r²SCAN, HSE06, dielectric-dependent hybrid and spin–orbit levels of a strained layer in the DFT code, 2 runs (20 atoms): 134 to 242 s each on 16 vCPUs (AMD EPYC, Intel Xeon).", "r²SCAN relaxation of the superlattice (120 atoms): 434 s on 16 vCPUs (Intel Xeon)."]}